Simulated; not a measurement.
{"material": "amorphous SiO₂/largely crystalline HfO₂ with an oxide layer of 75% Ba and 25% Gd", "family": "dipole layers between amorphous silica and largely crystalline hafnia", "design": {"dopant": "Gd", "codopant": "Ba", "share": 75}, "added_cations_1e14_per_cm2": {"Ba": 5.44, "Gd": 1.81}, "method": "Learned potentials made this structure. NEP89 quenched the two films, and PET-MAD relaxed them, and then, with every mass set to 25 u, melted the middle of the stack at 5000 K, held it at 3200 K for 4.5 ps, cooled it to 1400 K in 9 ps and then to 100 K, and relaxed it. r²SCAN in VASP at 420 eV (PAW, Γ point, dipole correction) then relaxed it for up to 12 steps, towards 0.12 eV/Å. Atoms tagged 0 stayed where the potentials put them, and those tagged 2 moved as one body. A threshold shift is the vacuum step of a blank, which is the same stack with a layer of HfO₂, less this stack's. The learned potential is poor for open 4f shells, so it melted Y in place of Gd, and only the DFT relaxation tells the two apart. There Gd is trivalent, with its 4f electrons held in the core, so their levels are left out of the gap. Our DFT code has no PAW file of Eu, Gd or Yb with 4f in the core, so VASP calculated these cells. The undoped ones are our DFT code's.", "check_against_measurements": "This method missed its check: for six elements, differences between mean shifts were 0.32 V off, where 0.25 was allowed and predicting no change gives 0.44. That supports a large change's direction, and not its size. The other quantities are unchecked. No measured shift was compared for Ba. Measured with Gd alone, in other stacks: about −0.35 V from a cap of unknown dose, though +0.11 V without the gate's silicon overlayer (Caraveo-Frescas et al., Applied Physics Letters, 2012).", "limits": "There is no silicon channel, gate metal or fixed charge, and the layer was put at the interface by hand. The potentials have no explicit long-range electrostatics. PET-MAD's energies favour large dipoles more than r²SCAN's do, so it probably exaggerates differences between layers. The slab's free faces can set its gap. The melt's height is fixed by an assumed volume for each oxide, which the added thickness mostly repeats.", "note": "This is one small glass. Its step scatters from glass to glass by 0.6 to 1.2 V, depending on the layer, so only the mean of many is a prediction. A state's shares are of its weight inside VASP's PAW spheres, and another division would give other shares.", "zero_of_the_shifts": "The blank only adds HfO₂ to HfO₂, which should shift nothing, yet its vacuum step lies 0.26 ± 0.05 V from that of the stack with no layer, for an unknown cause. So the zero of these shifts is unsure by about that much, and those from the blank were mostly more negative than the measured ones.", "threshold_shift_of_all_cells_V": {"mean": -1.005, "standard_error": 0.079, "cells": 126, "mean_from_the_stack_with_no_layer": -0.74}, "r2SCAN": {"vacuum_step_hafnia_less_silica_eV": 0.393, "slab_gap_eV": 3.79, "highest_filled_state_shares": {"Si": 0.0, "O": 0.91, "Hf": 0.03, "Ba": 0.06, "Gd": 0.0}, "lowest_empty_state_shares": {"Si": 0.24, "O": 0.61, "Hf": 0.06, "Ba": 0.06, "Gd": 0.03}, "threshold_shift_V": -1.867, "largest_force_left_eV_per_angstrom": 0.131, "dopants": {"Ba": {"effective_coordination_number": 5.35, "oxygen_bond_angstrom": 2.707, "share_of_its_oxygens_on_Si": 0.3, "share_of_its_oxygens_on_Hf": 0.7}, "Gd": {"effective_coordination_number": 5.44, "oxygen_bond_angstrom": 2.277, "share_of_its_oxygens_on_Si": 0.08, "share_of_its_oxygens_on_Hf": 0.92}}, "Si_O_Si_bridges": 46, "oxygens_on_one_Si": 4, "O_O_bonds": 0}, "structure_from_the_learned_potentials": {"cell_angstrom": [10.5, 10.5, 30.0], "elements": "Si Si O O O O O Si O O Si O O O Si O O O Si O O Si Si O O O O Si O O O O Si O Si O Si O Si O O O O O Si O Si Si Si O O Si Si O O O O O O Si O O O O O Si O Si Si O Si O O O O Hf O Hf Hf Hf O O O O O O Hf Hf Hf O O O Hf Hf Hf O O O O O Hf O O O O Hf Hf O O Hf O Hf O O O Hf Hf O O O Hf Hf O O Hf O Hf Hf O Hf O Hf O O O O O O O O O O O O Ba O O Ba O Gd Ba O O O O O Ba Ba Ba Gd O", "tags": "00011101010000001100100100011011000111101101111110000000010110110001011022212212211211211212211211212222111122221212121212111122212211111111222211111111111111111", "positions_angstrom": [[7.484, 8.54, 6.393], [7.099, 0.85, 6.382], [1.597, 6.34, 6.051], [5.396, 0.356, 12.337], [5.431, 4.597, 12.347], [0.008, 0.507, 11.288], [4.735, 9.194, 9.06], [1.567, 7.768, 11.211], [6.748, 2.186, 5.516], [0.093, 8.389, 11.126], [2.865, 2.581, 6.518], [6.34, 3.605, 7.626], [8.898, 7.745, 6.44], [1.711, 3.65, 6.082], [1.023, 4.974, 6.693], [5.766, 0.5, 7.282], [10.286, 3.862, 16.092], [0.026, 5.248, 12.785], [5.43, 6.338, 6.157], [4.28, 2.982, 5.878], [6.522, 2.445, 11.206], [6.027, 9.98, 8.532], [9.657, 0.68, 8.212], [10.115, 2.918, 11.62], [5.428, 6.012, 7.772], [2.886, 7.628, 8.008], [1.308, 4.886, 8.295], [3.965, 3.854, 12.14], [1.62, 6.373, 10.394], [9.919, 5.189, 6.501], [6.608, 0.218, 9.86], [2.714, 4.742, 12.578], [6.574, 5.019, 8.409], [10.076, 2.051, 9.006], [5.82, 3.424, 6.085], [1.822, 2.159, 10.385], [5.689, 1.053, 10.9], [4.028, 2.482, 12.973], [1.568, 5.657, 13.226], [6.456, 7.503, 5.727], [4.298, 1.264, 10.089], [9.891, 5.069, 10.19], [7.07, 8.876, 7.941], [1.857, 7.235, 12.748], [6.635, 4.053, 11.376], [6.502, 4.853, 9.989], [9.652, 4.464, 11.657], [4.799, 1.192, 13.714], [9.618, 9.676, 10.863], [3.097, 2.569, 8.118], [2.08, 8.963, 5.922], [1.762, 10.338, 6.752], [2.645, 7.499, 6.403], [8.332, 1.097, 7.402], [2.472, 10.2, 8.196], [7.482, 9.965, 5.582], [10.321, 6.966, 8.452], [2.626, 8.739, 10.469], [4.007, 6.961, 5.714], [0.549, 5.828, 9.346], [3.746, 0.351, 14.592], [2.395, 1.121, 5.998], [9.424, 9.96, 9.262], [3.841, 3.709, 10.516], [0.201, 0.15, 7.082], [9.241, 6.435, 7.33], [7.943, 5.784, 8.022], [0.257, 1.909, 10.514], [3.154, 8.936, 8.93], [8.368, 9.568, 11.815], [3.251, 2.43, 9.702], [5.884, 4.93, 5.429], [5.636, 4.275, 22.554], [5.639, 7.775, 22.548], [8.164, 0.782, 22.748], [0.394, 4.167, 20.383], [8.161, 7.78, 22.745], [4.38, 0.775, 24.132], [5.483, 0.964, 20.442], [9.63, 4.277, 24.144], [2.91, 7.772, 22.739], [10.313, 7.232, 15.888], [9.086, 7.938, 18.526], [0.389, 0.788, 22.55], [3.13, 5.756, 17.137], [9.461, 5.629, 20.04], [4.381, 4.273, 24.137], [7.854, 6.192, 19.01], [1.709, 4.374, 16.598], [5.67, 2.527, 24.511], [1.472, 0.558, 18.627], [0.386, 4.275, 22.56], [9.63, 7.778, 24.132], [9.33, 5.568, 15.574], [9.577, 9.051, 16.349], [3.23, 2.521, 24.566], [7.797, 5.693, 14.433], [8.625, 10.44, 17.487], [0.422, 9.53, 24.494], [6.497, 0.567, 18.789], [1.798, 9.526, 23.027], [0.388, 7.774, 22.55], [2.914, 0.778, 22.741], [3.231, 9.523, 24.552], [1.569, 2.552, 20.975], [0.462, 0.908, 20.342], [5.527, 4.145, 20.426], [1.397, 4.508, 18.637], [8.48, 6.033, 24.565], [9.633, 0.779, 24.135], [5.641, 0.785, 22.552], [1.794, 2.525, 23.04], [1.518, 7.81, 18.738], [5.669, 9.526, 24.499], [4.27, 5.762, 20.366], [7.046, 6.028, 23.037], [2.751, 9.439, 19.113], [8.161, 4.278, 22.757], [1.528, 5.98, 20.847], [3.231, 6.028, 24.563], [5.376, 7.807, 20.428], [7.048, 9.53, 23.036], [9.817, 2.533, 19.772], [5.198, 7.579, 15.125], [7.926, 9.569, 19.181], [6.818, 2.536, 20.955], [4.379, 7.772, 24.127], [1.794, 6.022, 23.039], [8.483, 9.529, 24.563], [2.735, 6.167, 19.109], [0.42, 6.03, 24.511], [7.046, 2.529, 23.042], [1.561, 9.575, 20.869], [4.425, 2.562, 19.958], [6.782, 9.444, 20.932], [4.288, 9.785, 20.389], [6.802, 6.172, 20.867], [6.615, 7.89, 18.816], [8.191, 9.219, 14.99], [3.991, 7.769, 18.955], [8.482, 2.528, 24.571], [5.67, 6.027, 24.504], [0.422, 2.525, 24.514], [2.91, 4.274, 22.754], [8.529, 0.871, 13.631], [3.412, 9.844, 17.251], [8.075, 4.444, 12.006], [5.826, 9.832, 16.333], [9.495, 9.956, 20.314], [0.036, 7.804, 20.324], [5.656, 5.348, 16.039], [8.196, 5.496, 17.15], [1.655, 5.521, 14.801], [6.141, 1.528, 14.544], [0.509, 10.152, 15.619], [2.757, 2.863, 16.227], [8.182, 2.588, 17.936], [2.699, 7.936, 15.503], [6.898, 7.691, 13.244], [2.194, 0.818, 16.342], [6.521, 4.563, 18.759]]}, "structure_after_r2SCAN": {"cell_angstrom": [10.5, 10.5, 30.0], "elements": "Si Si O O O O O Si O O Si O O O Si O O O Si O O Si Si O O O O Si O O O O Si O Si O Si O Si O O O O O Si O Si Si Si O O Si Si O O O O O O Si O O O O O Si O Si Si O Si O O O O Hf O Hf Hf Hf O O O O O O Hf Hf Hf O O O Hf Hf Hf O O O O O Hf O O O O Hf Hf O O Hf O Hf O O O Hf Hf O O O Hf Hf O O Hf O Hf Hf O Hf O Hf O O O O O O O O O O O O Ba O O Ba O Gd Ba O O O O O Ba Ba Ba Gd O", "tags": "00011101010000001100100100011011000111101101111110000000010110110001011022212212211211211212211211212222111122221212121212111122212211111111222211111111111111111", "positions_angstrom": [[7.484, 8.54, 6.393], [7.099, 0.85, 6.382], [1.597, 6.34, 6.051], [5.311, 0.472, 12.312], [5.488, 4.728, 12.3], [0.161, 0.527, 11.21], [4.735, 9.194, 9.06], [1.504, 7.866, 11.168], [6.748, 2.186, 5.516], [0.009, 8.43, 11.074], [2.865, 2.581, 6.518], [6.34, 3.605, 7.626], [8.898, 7.745, 6.44], [1.711, 3.65, 6.082], [1.023, 4.974, 6.693], [5.766, 0.5, 7.282], [10.224, 4.69, 16.307], [0.163, 5.307, 12.754], [5.43, 6.338, 6.157], [4.28, 2.982, 5.878], [6.596, 2.51, 11.222], [6.027, 9.98, 8.532], [9.657, 0.68, 8.212], [10.13, 2.944, 11.624], [5.428, 6.012, 7.772], [2.886, 7.628, 8.008], [1.308, 4.886, 8.295], [3.985, 4.09, 12.081], [1.607, 6.452, 10.382], [9.919, 5.189, 6.501], [6.577, 0.246, 9.859], [2.847, 5.035, 12.684], [6.574, 5.019, 8.409], [10.076, 2.051, 9.006], [5.82, 3.424, 6.085], [1.844, 2.31, 10.38], [5.713, 1.153, 10.898], [3.986, 2.666, 12.802], [1.62, 5.907, 13.263], [6.456, 7.503, 5.727], [4.36, 1.463, 10.063], [9.918, 5.072, 10.201], [7.07, 8.876, 7.941], [1.837, 7.459, 12.704], [6.712, 4.123, 11.41], [6.578, 4.848, 9.98], [9.722, 4.514, 11.698], [4.725, 1.423, 13.626], [9.622, 9.79, 10.887], [3.097, 2.569, 8.118], [2.08, 8.963, 5.922], [1.762, 10.338, 6.752], [2.645, 7.499, 6.403], [8.332, 1.097, 7.402], [2.472, 10.2, 8.196], [7.482, 9.965, 5.582], [10.321, 6.966, 8.452], [2.592, 8.812, 10.444], [4.007, 6.961, 5.714], [0.558, 5.839, 9.353], [3.601, 0.734, 14.531], [2.395, 1.121, 5.998], [9.375, 9.994, 9.275], [3.783, 3.947, 10.455], [0.201, 0.15, 7.082], [9.241, 6.435, 7.33], [7.943, 5.784, 8.022], [0.3, 1.966, 10.502], [3.154, 8.936, 8.93], [8.404, 9.851, 11.883], [3.271, 2.589, 9.708], [5.884, 4.93, 5.429], [5.562, 5.306, 22.551], [5.564, 8.807, 22.544], [8.09, 1.813, 22.745], [0.302, 5.156, 20.421], [8.087, 8.811, 22.742], [4.306, 1.806, 24.128], [5.439, 1.976, 20.451], [9.555, 5.309, 24.14], [2.836, 8.804, 22.735], [10.372, 7.952, 15.936], [9.01, 8.895, 18.497], [0.315, 1.82, 22.547], [3.058, 6.606, 17.185], [9.372, 6.598, 20.019], [4.307, 5.305, 24.134], [7.761, 7.162, 19.02], [1.685, 5.155, 16.738], [5.596, 3.559, 24.508], [1.405, 1.502, 18.605], [0.311, 5.307, 22.557], [9.556, 8.81, 24.129], [9.287, 6.337, 15.656], [9.477, 9.715, 16.459], [3.156, 3.552, 24.563], [7.869, 6.265, 14.377], [8.446, 11.264, 17.335], [0.347, 10.561, 24.491], [6.476, 1.584, 18.806], [1.724, 10.557, 23.024], [0.313, 8.806, 22.546], [2.84, 1.81, 22.738], [3.157, 10.555, 24.549], [1.502, 3.564, 20.985], [0.44, 1.912, 20.349], [5.457, 5.137, 20.448], [1.351, 5.451, 18.725], [8.406, 7.065, 24.562], [9.559, 1.811, 24.132], [5.566, 1.817, 22.549], [1.72, 3.557, 23.037], [1.451, 8.767, 18.735], [5.595, 10.558, 24.496], [4.19, 6.71, 20.369], [6.972, 7.059, 23.033], [2.678, 10.392, 19.119], [8.087, 5.31, 22.754], [1.451, 6.984, 20.861], [3.157, 7.06, 24.56], [5.327, 8.831, 20.445], [6.974, 10.561, 23.032], [9.783, 3.514, 19.773], [5.08, 8.177, 15.158], [7.852, 10.574, 19.145], [6.757, 3.554, 20.959], [4.304, 8.804, 24.123], [1.719, 7.054, 23.036], [8.408, 10.56, 24.56], [2.659, 7.122, 19.141], [0.346, 7.062, 24.508], [6.972, 3.561, 23.039], [1.507, 10.59, 20.871], [4.38, 3.562, 19.961], [6.729, 10.461, 20.922], [4.245, 10.814, 20.33], [6.73, 7.202, 20.862], [6.549, 8.888, 18.823], [8.096, 9.635, 15.104], [3.91, 8.732, 19.037], [8.408, 3.559, 24.567], [5.595, 7.058, 24.5], [0.348, 3.556, 24.511], [2.836, 5.306, 22.751], [8.576, 1.221, 13.737], [3.282, 10.642, 17.226], [8.146, 4.493, 12.065], [5.731, 10.412, 16.42], [9.446, 11.01, 20.203], [-0.036, 8.795, 20.338], [5.524, 6.023, 16.158], [8.073, 6.492, 17.14], [1.654, 6.024, 14.831], [6.076, 1.801, 14.411], [0.288, 10.898, 15.588], [2.725, 3.642, 16.329], [8.118, 3.515, 17.989], [2.56, 8.653, 15.399], [6.766, 8.221, 13.281], [2.04, 1.584, 16.309], [6.451, 5.553, 18.775]]}, "run_times": ["melt and quench of 2 cells with the learned potential PET-MAD, 64 runs (161 atoms): 1,948 to 7,378 s each on 4 vCPUs (AMD EPYC, Intel Xeon).", "r²SCAN relaxation in VASP, 126 runs (161 atoms): 1,208 to 7,001 s each on 16 vCPUs (AMD EPYC, Intel Xeon).", "HSE06 single point in VASP, 4 runs (161 atoms): 1,937 to 2,268 s each on 16 vCPUs (AMD EPYC)."]}